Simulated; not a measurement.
{"formula": "SrMgRhZn2", "space_group": "P4/mmm", "property": "orbital make-up of the electronic states", "method": {"name": "r²SCAN, with Löwdin's projections of the states", "program": "our DFT code", "known_error": "In our tests on 61 crystals, our DFT code and VASP agreed within 0.05 eV on a centre and 1 point on a share nine times in ten, but another choice of orbitals often changes a share by 10 to 60% of itself, and typically moves a centre by 0.1 eV, or by 0.3 for an early metal's d and 0.7 for a metal's p."}, "notes": ["Our DFT code projects the states on free atoms' orbitals, made orthogonal by Löwdin's method, and our own script averages over energy, so counts and shares are approximate.", "A shell's centre is the mean energy of the middle 80% of its filled states, over all its element's atoms, and its marks are the means around their 10% and 90% points. Its count includes its share of the bonds, so a formally empty shell has one too.", "In our tests against measurement (in arXiv:1505.05245 and arXiv:2007.11150), r²SCAN put the d states of Zn and Cd 1.6 to 3.2 eV too high.", "Energies are from the Fermi level, and states are counted down to −12 eV, or −17 for Zn 3d. A shell may have gaps between its marks, so its centre is a mean and needn't be a level. Weight in a distant band can pull a mark far out, and the centre too.", "Densities of states are of both spins, and are converged to about 5%, except beside narrow peaks and in dips. Those at the Fermi level are averaged over about 0.1 eV, so beside a steep edge they take in its tail.", "The empty d shell of Sr is projected on for the shares, and not for the counts.", "The d shell of Sr is wide enough to take in part of the neighbours' states, so its weight at the Fermi level can be too high."], "caution": "Some of these results are doubtful; see the notes after them.", "values": {"filled_shells": {"Rh 4d": {"electrons_per_atom": 9.0, "centre_eV": -2.5, "lower_mark_eV": -3.8, "upper_mark_eV": -1.7}, "Zn 3d": {"electrons_per_atom": 10.0, "centre_eV": -7.0, "lower_mark_eV": -7.2, "upper_mark_eV": -6.9}}, "states_at_the_fermi_level_per_eV_per_atom": 0.4, "mean_states_per_eV_per_atom_in_ranges_from_the_fermi_level": {"−1.5 to 0 eV": 0.32, "−0.3 to 0 eV": 0.42, "0 to 0.3 eV": 0.4, "0 to 1.5 eV": 0.46}, "shares_at_the_fermi_level_percent": {"Sr 4d": 36, "Rh 4d": 9, "Zn 3d": 1, "the rest": 54}, "states_at_the_fermi_level_per_eV_per_atom_of_its_element": {"Sr 4d": 0.72, "Rh 4d": 0.18, "Zn 3d": 0.007}}, "structure": {"cell": {"a": 4.864, "c": 4.844}, "sites": [["Sr", "1a", 0, 0, 0], ["Mg", "1c", 0.5, 0.5, 0], ["Rh", "1d", 0.5, 0.5, 0.5], ["Zn", "2e", 0, 0.5, 0.5]], "relaxed_in": "r²SCAN", "starting_structure": "a calculated one from the Alexandria database"}, "ground_state": {"method": "r²SCAN", "program": "our DFT code", "energy_above_hull_meV_per_atom": 87, "magnetic_order": "none"}, "notes_on_the_results": {"notes": ["Within 1.5 eV of the Fermi level the density of states, per eV and atom and averaged over about 0.1 eV, is highest (0.72) at +0.85 eV. It stays above half of that from −0.33 to +1.33 eV. Within 1.5 eV of the Fermi level it is lowest (0.27) at −0.95 eV.", "The rest of the states lies in shells that aren't named, such as most elements' outer s, or in no orbital, as between the atoms. At the Fermi level it is so large that the named shells are a poor description. Most metals' empty p shells aren't projected on, so their neighbours' counts and shares take in part of that weight."]}, "run_times": {"this_property": ["Our DFT code, r²SCAN single point with density of states, 2 runs (5 atoms, 392 k-points, 14×14×14 k-mesh for the density of states): 25 to 31 s each on 4 vCPUs.", "Of these, the runs added for the analysis of the shells (methods run: r²SCAN) used 1.7 vCPU-minutes.", "Of these, the runs added for the analysis of the Fermi level (methods run: r²SCAN) used 2.1 vCPU-minutes.", "A calculation may also rest on runs that weren't added for it."]}}